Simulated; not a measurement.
{"property": "core-level binding energies and their shifts (XPS)", "surface": "amorphous SiO₂ with 4.1 OH per nm²", "species": "What this step leaves on the surface.", "step": "Co-reactant's ligand exchange, on amorphous SiO₂ with 4.1 OH per nm²: first SiPh(OMe)₃ binds at O–H and loses OMe as MeOH; and in this step H₂O replaces the grafted group's OMe with OH, releasing MeOH", "equation": "O–SiPh(OMe)₂* + H₂O → O–SiPh(OH)(OMe)* + MeOH", "notation": "A star marks what is bound to the surface. The atoms before a grafted atom count the surface's hydrogens that its ligands have taken, and it may be bonded to more. Ph is phenyl and OMe is methoxo.", "molecules": ["SiPh(OMe)₃, trimethoxy(phenyl)silane", "H₂O, water", "MeOH, methanol"], "structure_from": "r²SCAN+rVV10 in our DFT code relaxed it, after a search with a learned potential. In that functional the step's energy is +0.08 eV, where a negative one is downhill. That doesn't show that the step occurs, and the product may have lower forms.", "series": ["Core levels after a step on several surfaces: first SiPh(OMe)₃ binds at X–H and loses OMe as MeOH; and in this step H₂O replaces the grafted group's OMe with OH, releasing MeOH, changing the surface", "Core levels after a step on amorphous SiO₂ with 4.1 OH per nm²: first a precursor of Si binds at O–H and loses OMe as MeOH; and in this step H₂O replaces the grafted group's OMe with OH, releasing MeOH, changing the rest of the precursor"], "slab": "The slab was cut from a glass that the learned potential PET-MAD-S 1.6 quenched from the melt, and that r²SCAN+rVV10 relaxed to zero stress. Its lower part is held, and the cut bonds there are capped with H or OH. That potential chose which silanols to condense, and annealed the top, and r²SCAN+rVV10 then chose among several forms. Here its cell has 62 O, 30 Si, 20 H and 7 C in all, on 1.45 nm², which makes 0.69 of the added species per nm². This is one patch of 1.5 nm² of one glass, whose sites differ from each other and from other patches'. It has strained small rings, and hollows about 5 Å deep. The clean face is metastable, as a rearranged form of a slab of 101 atoms lies about 1.6 eV lower in r²SCAN+rVV10.", "definition": "A binding energy is the energy that takes one electron out of that atom's core shell, with the other electrons relaxed and the nuclei held, as in the main line of an X-ray photoelectron spectrum (XPS). It counts from the clean face's vacuum level, with the substrate's own lines held where they are on the clean face, as spectra are aligned in practice. A measured spectrum counts from the sample's Fermi level, and so lies several eV lower, so it's the distances between the lines here, the substrate's included, that compare with one. A shift is this line less the other, so that a positive one is a higher binding energy. Its initial-state part is the change in the depth of the shell's Kohn–Sham level without a hole, and its final-state part is the rest, which is negative where the hole is better screened. Satellites, multiplets and vibrations are left out.", "method": "Plane-wave PAW DFT in VASP 6.6.1, in r²SCAN, HSE06 and PBEsol, all on that one structure, with a cutoff of 450 eV, real-space projectors, Gaussian smearing of 0.05 eV, the Γ point, and the Coulomb kernel cut off across the vacuum. The PAW files are O, Si_GW, H and C. Each energy is the difference of two self-consistent total energies, with and without the hole (ΔSCF). The hole is spherical and has no spin, and the rest of the core is frozen. The runs have no spin. The electron leaves the slab. Our own classical correction turns the thin slab, with a hole in every cell, into a thick solid with one hole. It treats the hole as a charge in a layered dielectric (after Komsa and Pasquarello, Phys. Rev. Lett. 110, 095505, 2013), whose permittivity is the slab's own answer to a field in r²SCAN. With a hole the bands' fillings are held, with few or no empty bands, so VASP's warnings of too few bands and of their order are expected. The energy is minimised until a step gains under 3 meV, or for at most 16 steps (twice, if those still gain over 30), in PBEsol from the ground state's orbitals, and then in each other functional from the last one's. That aims at the state which grows out of the ground state, though where the hole pulls an empty level down, electrons can drift into it. Charges are Bader's, from critic2, and count the hole's own. They're only a rough guide to a shift, since a hole makes its atom's basin swell, and the border between two atoms of one element moves easily. So a species' gain of Bader electrons overstates what the hole draws from the slab, most of all where its atom is bonded to the surface. A bond here is a distance within about 0.4 Å of the sum of two covalent radii. For H that is 0.3 Å, so a line's fragment may be named without an H that bridges to the surface.", "scale": "The calculation gives only differences, so each functional is made to match one measured line of each element, which no shift depends on: Si 2p3/2 at 107.1 eV in SiH4 gas (our estimate from the 107.3 eV that Ozaki et al., 2016 give for Si 2p, which we take for the doublet's centre); O 1s at 539.9 eV in H2O gas (as given by Ozaki et al., 2016); C 1s at 290.84 eV in CH4 gas (as given by Wang and Chong, 2025).", "known_errors": "Our lab check was on OH, water and small molecules on oxides, half of them on TiO₂. r²SCAN missed 14 measured shifts between two lines of one element in one sample by 0.30 eV on average, or 11% of their mean size (HSE06 by 0.31 eV and PBEsol by 0.29 eV), and by 1.1 at most, and had the right sign in 14 of the 14 of 0.2 eV or more. It missed 4 distances between lines of unlike elements by 0.34 eV on average, or 0.16% (HSE06 by 0.26 eV and PBEsol by 0.53 eV), and by 0.5 at most. That met our own marks. It had no case like this one, with such a species on this sort of substrate, so these values' errors may be larger. On the molecules by which we chose the PAW files, r²SCAN's shifts differed on average from those of all-electron PySCF, whose whole core relaxes, by 0.18 eV for Si (7%; 6 molecules; 0.11 eV in the final-state part alone), 0.03 eV for O (2%; 8 molecules; 0.05 eV in the final-state part alone) and 0.05 eV for C (1%; 10 molecules; 0.03 eV in the final-state part alone). In tests on a few insulators and semiconductors, a line moved by 0.03 eV on average and 0.16 at most with the holes twice as far apart, at the same coverage (21 holes, in PBEsol); by 0.03 eV on average and 0.10 at most with a thicker slab (9 holes, in PBEsol); by 0.01 eV on average and 0.08 at most with a finer k-mesh (15 holes, in PBEsol); by 0.03 eV on average and 0.13 at most with a cutoff of 600 eV and exact projectors (9 holes, in r²SCAN). Between our thin slabs of one compound, the distance of the substrate's own lines from each other varies by up to about 0.4 eV (0.7 in SrTiO₃). No shift of a surface species from a free molecule was checked against measurements, and such a one also has the error of the face's vacuum level. The lines are for this coverage, and include the field of the species in the other cells. In three PBEsol tests outside metals, a quarter of the coverage moved a line by 0.14 to 0.37 eV, or 14 to 27% of the species' change to the vacuum level. A line also depends on its structure: bonds 0.02 Å shorter moved one molecule's Hf 4f by 0.22 eV.", "substrate": {"about": "Its own lines are of a hole on one atom near the clean slab's middle, which is only 5 Å under its outermost atoms, moved by their initial-state shifts to the mean of that element's atoms there.", "binding_energy_eV": {"Si 2p3/2": {"r²SCAN": 108.86, "HSE06": 108.91, "PBEsol": 108.59}, "O 1s": {"r²SCAN": 538.2, "HSE06": 538.17, "PBEsol": 538.16}}, "standard_deviation_of_those_atoms'_levels_in_r²SCAN_eV": {"Si": 0.18, "O": 0.16}, "electronic_permittivity_in_the_slab's_middle_in_r²SCAN": 2.3, "change_of_the_vacuum_level_from_the_clean_face's_in_r²SCAN_eV": -0.34}, "lines": [{"line": "Si 2p3/2", "atom": "Si1", "which_is": "Si in C7H9O2Si, bonded to 2 O and C, and to O of the surface", "atoms_like_it_with_itself": 1, "bond_lengths_ang": {"O": [1.62, 1.65], "C": [1.83], "surface O": [1.65]}, "height_over_the_clean_face's_outermost_heavy_atom_ang": 0.7, "binding_energy_eV": {"r²SCAN": 108.0, "HSE06": 108.06, "PBEsol": 107.84}, "shifts": [{"from": "the substrate's own line", "eV": {"r²SCAN": -0.86, "HSE06": -0.85, "PBEsol": -0.75}, "initial-state_part_in_r²SCAN_eV": -0.8, "final-state_part_in_r²SCAN_eV": -0.06}, {"from": "free SiPh(OMe)3's Si bonded to 3 O and C", "eV": {"r²SCAN": 0.88, "HSE06": 0.89, "PBEsol": 0.82}, "initial-state_part_in_r²SCAN_eV": 1.4, "final-state_part_in_r²SCAN_eV": -0.52}], "in_r²SCAN": {"bader_charge_without_and_with_the_hole_e": [3.1, 2.94], "species'_gain_of_bader_electrons_with_the_hole": 0.2, "correction_for_the_hole's_images_already_included_eV": 2.42}}, {"line": "O 1s", "atom": "O2", "which_is": "O in C7H9O2Si, bonded to H and Si", "atoms_like_it_with_itself": 1, "bond_lengths_ang": {"H": [0.96], "Si": [1.65]}, "hydrogen_bonds": ["accepted from O, 1.82 Å from the H"], "height_over_the_clean_face's_outermost_heavy_atom_ang": 1.0, "binding_energy_eV": {"r²SCAN": 539.1, "HSE06": 539.07, "PBEsol": 539.05}, "shifts": [{"from": "the substrate's own line", "eV": {"r²SCAN": 0.89, "HSE06": 0.9, "PBEsol": 0.89}, "initial-state_part_in_r²SCAN_eV": 0.35, "final-state_part_in_r²SCAN_eV": 0.54}, {"from": "free H2O's O bonded to 2 H", "eV": {"r²SCAN": -0.8, "HSE06": -0.83, "PBEsol": -0.85}, "initial-state_part_in_r²SCAN_eV": 1.2, "final-state_part_in_r²SCAN_eV": -2.0}], "in_r²SCAN": {"bader_charge_without_and_with_the_hole_e": [-1.47, -0.85], "species'_gain_of_bader_electrons_with_the_hole": 0.09, "correction_for_the_hole's_images_already_included_eV": 2.45}}, {"line": "C 1s", "atom": "C3", "which_is": "C in C7H9O2Si, bonded to 2 C and Si", "atoms_like_it_with_itself": 1, "bond_lengths_ang": {"C": [1.4, 1.4], "Si": [1.83]}, "height_over_the_clean_face's_outermost_heavy_atom_ang": 0.0, "binding_energy_eV": {"r²SCAN": 289.59, "HSE06": 289.67, "PBEsol": 289.71}, "shifts": [{"from": "free SiPh(OMe)3's C bonded to 2 C and Si", "eV": {"r²SCAN": -0.01, "HSE06": -0.02, "PBEsol": -0.07}, "initial-state_part_in_r²SCAN_eV": 0.6, "final-state_part_in_r²SCAN_eV": -0.61}], "in_r²SCAN": {"bader_charge_without_and_with_the_hole_e": [-0.64, -1.54], "species'_gain_of_bader_electrons_with_the_hole": 0.08, "correction_for_the_hole's_images_already_included_eV": 2.33}}, {"line": "O 1s", "atom": "O4", "which_is": "O in C7H9O2Si, bonded to C and Si", "atoms_like_it_with_itself": 1, "bond_lengths_ang": {"C": [1.43], "Si": [1.62]}, "height_over_the_clean_face's_outermost_heavy_atom_ang": 2.0, "binding_energy_eV": {"r²SCAN": 538.23, "HSE06": 538.22, "PBEsol": 538.28}, "shifts": [{"from": "the substrate's own line", "eV": {"r²SCAN": 0.02, "HSE06": 0.05, "PBEsol": 0.12}, "initial-state_part_in_r²SCAN_eV": -0.21, "final-state_part_in_r²SCAN_eV": 0.23}, {"from": "free SiPh(OMe)3's O bonded to C and Si", "eV": {"r²SCAN": 0.43, "HSE06": 0.45, "PBEsol": 0.39}, "initial-state_part_in_r²SCAN_eV": 0.96, "final-state_part_in_r²SCAN_eV": -0.53}], "in_r²SCAN": {"bader_charge_without_and_with_the_hole_e": [-1.4, -0.78], "species'_gain_of_bader_electrons_with_the_hole": 0.08, "correction_for_the_hole's_images_already_included_eV": 2.54}}, {"line": "C 1s", "atom": "C5", "which_is": "C in C7H9O2Si, bonded to 3 H and O", "atoms_like_it_with_itself": 1, "bond_lengths_ang": {"H": [1.09, 1.09, 1.09], "O": [1.43]}, "height_over_the_clean_face's_outermost_heavy_atom_ang": 2.5, "binding_energy_eV": {"r²SCAN": 292.46, "HSE06": 292.49, "PBEsol": 292.35}, "shifts": [{"from": "free SiPh(OMe)3's C bonded to 3 H and O", "eV": {"r²SCAN": 0.32, "HSE06": 0.34, "PBEsol": 0.27}, "initial-state_part_in_r²SCAN_eV": 0.82, "final-state_part_in_r²SCAN_eV": -0.5}], "in_r²SCAN": {"bader_charge_without_and_with_the_hole_e": [0.54, -0.56], "species'_gain_of_bader_electrons_with_the_hole": 0.05, "correction_for_the_hole's_images_already_included_eV": 2.61}}, {"line": "C 1s", "atom": "C6", "which_is": "C in C7H9O2Si, bonded to H and 2 C", "atoms_like_it_with_itself": 5, "bond_lengths_ang": {"H": [1.08], "C": [1.39, 1.39]}, "height_over_the_clean_face's_outermost_heavy_atom_ang": -1.1, "binding_energy_eV": {"r²SCAN": 289.79, "HSE06": 289.83, "PBEsol": 289.8}, "shifts": [{"from": "free SiPh(OMe)3's C bonded to H and 2 C (the mean of 5 such atoms, at 290.14 eV in r²SCAN, which lie from 290.06 to 290.19)", "eV": {"r²SCAN": -0.35, "HSE06": -0.36, "PBEsol": -0.42}, "initial-state_part_in_r²SCAN_eV": 0.31, "final-state_part_in_r²SCAN_eV": -0.66}], "in_r²SCAN": {"bader_charge_without_and_with_the_hole_e": [-0.11, -1.24], "species'_gain_of_bader_electrons_with_the_hole": 0.06, "range_of_the_like_atoms'_initial-state_shifts_from_this_one_eV": [-0.1, 0.17], "correction_for_the_hole's_images_already_included_eV": 2.29}}, {"line": "O 1s", "atom": "O7", "which_is": "surface O bonded to Si, and to Si of the species", "atoms_like_it_with_itself": 1, "bond_lengths_ang": {"Si": [1.63], "species Si": [1.65]}, "hydrogen_bonds": ["accepted from O, 1.99 Å from the H"], "height_over_the_clean_face's_outermost_heavy_atom_ang": -0.4, "binding_energy_eV": {"r²SCAN": 538.33, "HSE06": 538.3, "PBEsol": 538.33}, "shifts": [{"from": "the substrate's own line", "eV": {"r²SCAN": 0.13, "HSE06": 0.13, "PBEsol": 0.17}, "initial-state_part_in_r²SCAN_eV": 0.22, "final-state_part_in_r²SCAN_eV": -0.09}], "in_r²SCAN": {"bader_charge_without_and_with_the_hole_e": [-1.62, -0.92], "correction_for_the_hole's_images_already_included_eV": 2.32}}], "agreement_of_the_functionals": {"shifts_whose_sign_they_agree_on": 8, "shifts_whose_sign_they_disagree_on": 0, "other_shifts_within_0.1_eV_of_zero_in_one_or_more": 2, "their_mean_span": "0.06 eV, or 13% of the shifts' mean size"}, "clean_face's_top_atoms'_binding_energies_in_r²SCAN_eV": ["O bonded to H and Si, 0.0 Å deep: 537.80", "O bonded to H and Si, 0.4 Å deep: 538.92", "Si bonded to 4 O, 1.7 Å deep: 108.88", "O bonded to 2 Si, 2.8 Å deep: 538.15"], "structure": {"about": "In Å, with z along the outward normal. The atoms with lines are numbered, and the rest of the species and the slab's nearest atoms follow.", "cell_ang": [[12.048, 0.0, 0.0], [-0.184, 12.041, 0.0], [0.0, 0.0, 24.0]], "atoms": ["Si1 0.00 0.00 0.00", "O2 -0.74 -1.45 0.31", "C3 1.70 -0.19 -0.67", "O4 0.05 0.93 1.33", "C5 -1.05 1.68 1.82", "C6 4.22 -0.34 -1.87", "O7 -1.04 0.67 -1.09", "C 2.10 -1.35 -1.33", "C 3.36 -1.43 -1.92", "C 3.84 0.82 -1.20", "C 2.59 0.89 -0.60", "H 1.43 -2.21 -1.40", "H 3.66 -2.34 -2.43", "H 5.19 -0.40 -2.35", "H 4.52 1.66 -1.15", "H 2.30 1.79 -0.07", "H -1.23 2.56 1.20", "H -1.97 1.08 1.86", "H -0.80 2.01 2.83", "H -0.56 -1.82 1.17", "Si -1.03 1.96 -2.08", "H -0.93 -2.97 -0.67", "H -2.98 0.25 -1.02", "O -5.10 -1.88 -3.38", "O -2.53 2.53 -2.16", "O -0.53 1.50 -3.58", "O -0.04 3.11 -1.49", "O -5.12 2.76 -1.54", "H -4.71 -0.95 -0.82", "O -0.97 -3.83 -1.13", "O -3.89 0.47 -1.28", "O -6.01 -3.91 -1.97", "O -4.92 -1.89 -0.71", "O 1.75 -2.72 -4.69", "O 2.75 -5.05 -3.64", "Si -4.84 -2.79 -2.03", "H -5.20 3.70 -1.78", "O 1.76 2.55 -3.22", "O 1.49 -0.06 -4.29", "Si -4.00 1.82 -2.19", "O -4.31 1.41 -3.74", "Si 0.98 3.82 -2.55"]}, "run_times": ["the ground state of a slab in VASP, in PBEsol and then r²SCAN and then HSE06, with its answer to a field (119 atoms): 889 s on 16 vCPUs (AMD EPYC).", "a core hole of a slab in VASP, in PBEsol and then r²SCAN and then HSE06, 7 runs (119 atoms): 550 to 835 s each on 16 vCPUs (AMD EPYC)."]}